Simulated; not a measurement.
{"fragment": "F", "formula": "F", "covered_by": "F*, 14 in the cell, or 14.4 a nm²", "face": "CsCl-type RuSi(110)", "about": "Part of a network of reactions for the thermal atomic layer deposition of RuSi on itself. The slab was cut from the crystal at rev-vdW-DF2's lattice (a = 2.931 Å), and is 6.3 Å thick, with its lowest 50% of atoms held and Ru and Si outermost. In rev-vdW-DF2 it had the lowest surface energy of 8 endings of 5 low-index faces that aren't polar, each in its smallest cell, at chemical potentials midway between those of the film's equilibria with its two neighbouring solids. In rev-vdW-DF2's tests of this slab with Cl, CO and an adatom, a finer k-mesh than the energies' moved an energy of adsorption by up to 0.03 eV (1.5%), a wider cell (where the site was the same) by 0.02 eV (1.1%), and more held layers by 0.04 eV (2.2%), where the percentages are of those energies' mean size. The film is taken to be this form of the crystal, though it may grow in another, or be amorphous.", "method": "Plane-wave PAW DFT in our DFT code. rev-vdW-DF2 made the structures and vibrations, from starts that learned potentials proposed, and r²SCAN+rVV10, optB88-vdW and RPBE are single points on those structures. optB88-vdW is close kin to rev-vdW-DF2, so their agreement shows little. RPBE has no dispersion, so it binds large fragments too weakly, to the slab and to each other. A star marks what is adsorbed. Energies are electronic, with no zero-point energy unless they say so. PET-MAD ran with D3 dispersion. The slab is Ru32Si32, with its lowest 32 atoms held, in a cell of 0.97 nm² by 22.5 Å, with a dipole correction. Its k-mesh is 2×2 shifted for structures and 3×3 for energies, which are extrapolated from a Gaussian smearing of 0.2 eV. Each energy had a search for lower electronic states. rev-vdW-DF2's also tested for a magnet, and the other methods have spin only where it found one. In a bond or a structure the slab's atoms are marked (s) and the layer's (l), and z is from the slab's highest atom under the layer alone. Atoms count as bonded within 1.22 times the sum of their covalent radii plus 0.1 Å, and hollows of different stacking aren't told apart. Wavenumbers are with the slab held still, so by the reduced mass the stretch of a bond to one of its atoms is too low, by up to about half where that atom is much the lighter. The layer is held still too, so the stretch of a heavy atom's bond to one of its light atoms can be several times too low. The layer's copies are spectators, and whatever the equation names is added to them. Every structure has that same count, which stay whole on the slab but are arranged anew, and its energy is taken against the layer alone, as its own search arranged it, which needn't be the lowest way. What is added can squeeze the spectators into the rest of a small cell, which can cost more than on a wide face at this coverage. Only a metal atom that is added, bare or in a complex, may bond to spectators, and not if one of its ligands is their like. Any other bond to one counts as another species, and so as another step. Whether such a layer would form, or last at a process's temperature, isn't tested here.", "the_layer_alone_in_rev-vdW-DF2": {"copies_by_their_bonds": {"F to 1 Si": 8, "F to 1 Ru and 1 Si": 6}, "it_rebuilds_the_face": "It moves atoms of the slab by up to about 1.8 Å."}, "known_errors": ["Against 9 binding energies of H, O and small molecules on Ru, Rh and Ir, derived from measurements, the mean absolute error was 0.33 eV (29% of the mean size) in rev-vdW-DF2, 0.49 (43%) in r²SCAN+rVV10, 0.33 (29%) in optB88-vdW and 0.29 (25%) in RPBE. In rev-vdW-DF2, all of them were too strong. RPBE's error is mostly that of NH₃ and two alkanes, which it binds too weakly or not at all. In rev-vdW-DF2, 7 differences between them of over 0.2 eV (0.61 on average) were 25% off, and 100% had the right sign. So rev-vdW-DF2 missed our pass mark (0.2 eV and 25%, with differences under 50% off and 85% right in sign). Trends between faces are barely tested. No measured case had a halogen, a precursor or a large ligand, or was on Mo or a compound.", "That check is of clean faces. Among spectators only two values were checked, water's binding among O on Ru and CO's barrier to burning among O on Rh (with 0.44 of a layer, against the measured 0.5), and the mean absolute error was 0.18 eV (20% of the mean size) in rev-vdW-DF2, 0.33 (37%) in r²SCAN+rVV10, 0.18 (21%) in optB88-vdW and 0.27 (30%) in RPBE. These are too few for a pass.", "A lower arrangement may exist. A fragment that is no step's reactant has seldom had such a start.", "Of 161 random states and tops on covered faces, a search twice as long from another seed found one lower by over 0.1 eV for 29 (18%), by 1.12 eV at most, and only a higher one for 25. It found one for 1 of the 2 that had none.", "In 14 random cases with no spin in the narrower cells, VASP's r²SCAN+rVV10 gave the saddles' heights over their two ends within 0.008 eV of this program's on average (1.0% of their mean size), and 0.04 eV at worst."], "search": "The learned potential PET-MAD relaxed 120 starts, and then 64 changes to the lowest. Some were set aside, as one of the slab's atoms left its site (15 starts). Another learned potential relaxed the lowest again. DFT relaxed 7 of the proposed structures.", "reaction": "F(g) → F*", "its_energy_eV": {"covered": {"r²SCAN+rVV10": -4.24, "RPBE": -3.67, "signs": "agree"}, "clean": {"rev-vdW-DF2": -4.7, "r²SCAN+rVV10": -4.51, "optB88-vdW": -4.8, "RPBE": -4.31}}, "rise_from_the_clean_face_eV": {"rev-vdW-DF2": 0.48, "r²SCAN+rVV10": 0.27, "optB88-vdW": 0.57, "RPBE": 0.64, "range": "0.37 eV, 76% of their mean size (0.30 eV without RPBE)", "signs": "agree"}, "in_rev-vdW-DF2": {"bonded": "F to 1 Ru and 1 Si", "bonded_on_the_clean_face": "F to 1 Si", "bonds_to_the_slab_Å": {"F1–Si(s)": [1.64], "F1–Ru(s)": [2.33]}, "bader_charge_e": -0.82, "work_function_eV": {"the_layer_alone": 6.92, "with_it": 6.94}, "wavenumbers_cm-1": "213 270 603", "to_the_nearest_spectators_Å": ["F1–F(l) 2.46", "F1–F(l) 2.50", "F1–F(l) 2.56"], "structure_Å": "F1 0.00 0.00 0.35; Si(s) 0.76 1.43 0.09; Ru(s) 0.42 -0.91 -1.76; F(l) -0.65 2.34 -0.04; F(l) 1.31 1.78 1.54; F(l) 0.54 -2.37 1.17"}, "doubts": ["Some of these results are doubtful; see the notes after them."], "notes_on_the_results": {"doubts": ["F*, with the layer, moves an atom of the slab by about 2.26 Å, so it doesn't simply lie on the face as that was cut.", "In rev-vdW-DF2 3 of 7 starts of F* didn't stay as they were. The lowest of those moved an atom of the surface by 2.7 Å, 0.60 eV above the given state.", "The layer itself may not last. In rev-vdW-DF2 a structure of it in which one of the slab's atoms left its site lay 0.85 eV lower, and was set aside."]}, "run_times": ["a search for a fragment's layers with the learned potential PET-MAD (84 atoms): 1,757 s on 16 vCPUs (AMD EPYC).", "anneals by molecular dynamics, and relaxations with a learned potential, and not DFT, 2 runs (78 to 79 atoms): 114 to 119 s each on one shared H100.", "relaxations with a learned potential, and not DFT, 3 runs (78 to 79 atoms): 2 to 4 s each on one shared H100.", "rev-vdW-DF2 relaxation of a slab in our DFT code, 15 runs (78 to 79 atoms): 35 to 446 s each on 16 vCPUs (AMD EPYC, Intel Xeon).", "rev-vdW-DF2 single point on a slab in our DFT code, with a search for lower electronic states, 6 runs (78 to 79 atoms): 17 to 398 s each on 16 vCPUs (AMD EPYC, Intel Xeon).", "a search for a fragment's poses with the learned potential PET-MAD (65 atoms): 47 s on 16 vCPUs (AMD EPYC).", "a search for a fragment's poses among spectators with the learned potential PET-MAD (79 atoms): 516 s on 16 vCPUs (AMD EPYC).", "r²SCAN+rVV10 single point on a slab in our DFT code, with a search for lower electronic states, 3 runs (78 to 79 atoms): 79 to 236 s each on 16 vCPUs (AMD EPYC, Intel Xeon).", "optB88-vdW single point on a slab in our DFT code, with a search for lower electronic states, 3 runs (78 to 79 atoms): 34 to 43 s each on 16 vCPUs (AMD EPYC).", "RPBE single point on a slab in our DFT code, with a search for lower electronic states, 3 runs (78 to 79 atoms): 22 to 27 s each on 16 vCPUs (AMD EPYC).", "rev-vdW-DF2 force constants of an adsorbate by finite differences in our DFT code (79 atoms): 60 s on 16 vCPUs (AMD EPYC)."]}